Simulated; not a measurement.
{"material": "amorphous Zr₅₇Ba₃₃Ti₁₀ oxide", "family": "optical oxide films and glasses", "design": {"base": "Zr", "second": "Ti", "second_percent": 10, "third": "Ba", "third_percent": 33, "fourth": null, "fourth_percent": 0}, "nominal_atomic_percent": {"Ba": 12.36, "O": 62.55, "Ti": 3.75, "Zr": 21.35}, "method": "One cell of this glass, which learned potentials quenched from the melt and DFT then relaxed. One cell's values scatter about the glass's. Springs kept the hot anions from pairing. So fast a quench leaves more disorder than a real glass has, and the composition may really crystallise or unmix. VASP then calculated the cells in r²SCAN+rVV10 at one k-point, without spin. A cell counts as relaxed if no force is over 0.15 eV/Å. A learned potential proposes how the ions follow a strain or a field, and directions in which it slides are pinned. That can leave one cell's modulus a fifth too high. The moduli are Voigt's averages, an upper bound. Neighbours are counted within 1.32 times the cation's usual distance to its three nearest anions, and their means are over the cations. The mean bond length averages each kind of bond's median. The formation energy is from the elements' crystals and molecules, whose runs had their own cutoff and k-meshes, with no correction. The electrons' responses are plain r²SCAN's. The spectrum is of independent electrons on a finer mesh, with the empty bands raised by HSE06's shift. Tauc's line is fitted where α is 30,000 to 200,000 per cm, and no gap is given where it ends well below the cells' lowest transitions. The index is at 633 nm, from ε∞ in a finite field, with that spectrum's dispersion.", "check_against_measurements": {"summary": "Against measurements on dense films and bulk glasses of oxides and oxynitrides, this method's mean error, and its root-mean-square error in a change, were: density 1% low and 5% (45 cases); Young's modulus 18% low and 21% (29 cases); index 1% high and 3% (34 cases); dielectric constant κ 3% low and 37% (76 cases); Tauc gap 13% low and 23% (31 cases, and 1 with no value). Over amorphous materials of all sorts, they were 1% high and 2% for 50 bond lengths, and 1% high and 13% for 53 coordination numbers. No formation energy or thermal conductivity was compared.", "properties": {"density": {"bar": "met", "least_change_taken_as_resolved": "12%"}, "Young's modulus": {"bar": "missed, with an error in a change of 21% (23% among films), against a bar of 11% and 64% for predicting no change", "least_change_taken_as_resolved": "26%"}, "refractive index": {"bar": "missed, with an error in a change of 4.1% among films, against a bar of 3.5% and 19% for predicting no change", "least_change_taken_as_resolved": "7%"}, "dielectric constant κ": {"bar": "missed, with an error in a change of 37% (45% among films), against a bar of 15% and 90% for predicting no change", "least_change_taken_as_resolved": "57%"}, "Tauc gap": {"bar": "missed, with an error in a change of 23%, against a bar of 9% and 39% for predicting no change", "least_change_taken_as_resolved": "26%"}, "mean bond length": {"bar": "missed, with an error in a change of 2.7% among films, against a bar of 2% and 22% for predicting no change", "least_change_taken_as_resolved": "4%"}, "mean coordination number": {"bar": "missed, with an error in a change of 13% (15% among films), against a bar of 10% and 69% for predicting no change", "least_change_taken_as_resolved": "17%"}}}, "known_limit": "In the comparison with measurements, five of nine films with much La or Zr had a calculated κ of 1.6 to 1.8 times the measured one, though two of LaLuO₃ had a third too little. So a rise in κ that comes from adding either may not be real.", "atoms_in_the_cell": {"Ba": 13, "O": 63, "Ti": 3, "Zr": 22}, "density_g_per_cm3": 5.131, "youngs_modulus_gpa": 83.751, "mean_coordination": 6.289, "mean_bond_length_angstrom": 2.361, "formation_energy_ev_per_atom": -3.504, "bulk_modulus_gpa": 77.636, "shear_modulus_gpa": 31.719, "failures": [], "structure_from_the_learned_potential": {"cubic_cell_side_angstrom": 11.748, "positions_angstrom": {"Ba": [[7.823, 5.736, 11.642], [3.331, 11.276, 8.776], [2.741, 10.903, 4.274], [4.528, 3.438, 10.055], [7.084, 9.949, 6.44], [1.065, 1.009, 1.757], [1.12, 2.955, 6.884], [8.437, 6.564, 4.474], [11.005, 4.054, 3.339], [11.041, 8.753, 3.207], [9.487, 7.624, 8.654], [5.31, 8.073, 2.562], [9.28, 3.513, 7.857]], "O": [[1.883, 10.038, 10.639], [4.082, 9.928, 6.496], [7.341, 2.863, 6.196], [0.338, 6.888, 8.386], [3.18, 5.747, 10.97], [10.116, 10.722, 7.235], [0.782, 4.921, 11.587], [0.353, 1.55, 4.304], [5.516, 1.171, 11.689], [0.284, 4.113, 9.126], [11.735, 10.648, 4.995], [10.934, 9.65, 9.64], [2.161, 5.973, 5.918], [10.909, 4.927, 6.184], [5.296, 10.57, 10.577], [2.793, 4.802, 8.348], [0.903, 10.674, 7.942], [10.79, 0.045, 11.064], [2.281, 2.82, 11.654], [7.591, 7.211, 6.693], [4.707, 6.709, 6.819], [1.148, 7.502, 10.793], [1.156, 1.296, 9.338], [5.577, 4.267, 7.505], [10.933, 2.562, 0.501], [10.576, 8.166, 6.033], [4.125, 5.029, 4.463], [7.672, 8.967, 3.846], [6.541, 5.822, 2.8], [1.45, 7.225, 1.807], [7.266, 0.919, 2.571], [10.402, 2.033, 9.666], [8.202, 11.699, 11.411], [1.715, 4.423, 2.676], [0.353, 6.549, 4.176], [8.077, 5.493, 8.912], [3.711, 2.774, 6.327], [10.064, 6.171, 1.984], [6.02, 0.72, 5.502], [6.048, 8.104, 8.914], [3.614, 0.349, 2.103], [6.214, 3.138, 3.415], [1.31, 8.557, 6.744], [3.818, 5.946, 2.12], [4.771, 3.755, 1.247], [3.63, 9.327, 1.002], [10.956, 1.369, 7.095], [5.737, 8.026, 11.501], [7.319, 10.576, 8.987], [3.096, 8.072, 8.812], [9.524, 10.444, 1.792], [11.15, 8.699, 0.571], [1.164, 10.243, 2.166], [5.333, 1.256, 8.592], [8.631, 11.614, 4.623], [3.171, 8.063, 4.39], [6.173, 10.353, 1.849], [7.814, 2.088, 9.829], [9.455, 2.349, 4.565], [7.921, 3.032, 0.646], [8.324, 8.811, 10.876], [10.101, 6.283, 10.785], [5.564, 5.727, 9.861]], "Ti": [[11.477, 9.775, 6.531], [6.649, 9.216, 10.219], [5.166, 4.728, 2.947]], "Zr": [[5.561, 2.172, 6.82], [7.523, 1.768, 4.489], [11.296, 6.58, 0.485], [6.706, 0.46, 10.014], [6.502, 6.144, 7.972], [4.671, 11.063, 0.842], [10.57, 0.741, 5.243], [1.425, 5.694, 9.627], [2.316, 6.288, 3.644], [4.42, 7.229, 10.259], [9.272, 1.699, 11.306], [7.928, 10.682, 2.863], [1.672, 9.003, 0.721], [6.312, 2.31, 1.459], [0.189, 6.584, 6.211], [0.426, 2.817, 10.624], [2.617, 4.611, 0.92], [1.09, 8.836, 9.213], [11.244, 0.11, 8.904], [9.855, 10.051, 11.508], [3.311, 8.159, 6.503], [3.842, 4.872, 6.547]]}}, "structure_relaxed_by_dft": {"cubic_cell_side_angstrom": 11.696, "positions_angstrom": {"Ba": [[7.736, 5.773, 11.665], [3.313, 11.298, 8.727], [2.637, 10.908, 4.305], [4.52, 3.491, 10.039], [7.152, 9.902, 6.418], [0.99, 0.804, 1.577], [1.083, 3.022, 6.839], [8.436, 6.425, 4.551], [10.931, 3.926, 3.143], [10.916, 8.685, 3.194], [9.474, 7.503, 8.627], [5.317, 8.018, 2.667], [9.188, 3.532, 7.856]], "O": [[1.824, 10.051, 10.637], [4.077, 9.93, 6.469], [7.288, 2.916, 6.128], [0.377, 6.903, 8.326], [3.125, 5.848, 10.981], [10.063, 10.782, 7.13], [0.757, 4.898, 11.539], [0.355, 1.466, 4.218], [5.473, 1.059, 11.661], [0.267, 4.145, 9.074], [11.662, 10.579, 4.935], [10.882, 9.672, 9.525], [2.095, 5.844, 5.884], [10.708, 5.02, 6.201], [5.29, 10.465, 10.44], [2.787, 4.793, 8.341], [0.914, 10.679, 7.862], [10.819, 0.098, 11.037], [2.271, 2.84, 11.598], [7.549, 7.17, 6.731], [4.677, 6.685, 6.767], [1.068, 7.505, 10.719], [1.162, 1.349, 9.279], [5.535, 4.253, 7.544], [10.87, 2.591, 0.555], [10.485, 8.163, 6.015], [4.127, 4.997, 4.463], [7.727, 8.892, 3.788], [6.534, 5.764, 2.817], [1.459, 7.025, 1.724], [7.251, 0.901, 2.544], [10.347, 2.071, 9.646], [8.199, 11.63, 11.361], [1.738, 4.366, 2.722], [0.335, 6.546, 4.145], [7.954, 5.463, 8.964], [3.682, 2.739, 6.324], [9.958, 6.13, 1.967], [6.039, 0.695, 5.527], [5.997, 8.138, 8.887], [3.492, 0.103, 1.973], [6.136, 3.066, 3.394], [1.308, 8.55, 6.669], [3.83, 5.931, 2.136], [4.749, 3.741, 1.22], [3.709, 8.945, 0.635], [10.909, 1.438, 7.066], [5.983, 7.998, 11.498], [7.384, 10.566, 8.926], [3.103, 8.123, 8.819], [9.554, 10.469, 1.772], [11.096, 8.639, 0.571], [1.246, 10.016, 2.204], [5.315, 1.277, 8.583], [8.605, 11.548, 4.588], [3.171, 7.999, 4.398], [6.123, 10.284, 1.851], [7.757, 2.103, 9.818], [9.422, 2.344, 4.538], [7.875, 3.03, 0.669], [8.427, 8.755, 10.758], [10.053, 6.158, 10.715], [5.439, 5.841, 9.912]], "Ti": [[11.403, 9.753, 6.493], [6.728, 9.173, 10.16], [5.143, 4.686, 2.938]], "Zr": [[5.544, 2.179, 6.802], [7.485, 1.748, 4.466], [11.203, 6.528, 0.481], [6.686, 0.45, 9.956], [6.393, 6.161, 8.034], [4.64, 10.857, 0.739], [10.517, 0.728, 5.221], [1.435, 5.709, 9.587], [2.303, 6.22, 3.661], [4.372, 7.407, 10.418], [9.221, 1.72, 11.29], [7.918, 10.627, 2.817], [1.681, 8.84, 0.692], [6.259, 2.268, 1.439], [0.161, 6.587, 6.167], [0.419, 2.862, 10.592], [2.587, 4.649, 0.938], [1.084, 8.859, 9.159], [11.201, 0.187, 8.841], [9.862, 10.039, 11.432], [3.317, 8.165, 6.502], [3.82, 4.842, 6.533]]}}, "run_times": ["melt and quench on the learned potential PET-MAD-S 1.6 (with VASP's single points, to correct its pressure), 6 runs (99 to 101 atoms): 4,498 to 5,529 s each on 4 vCPUs (AMD EPYC, Intel Xeon).", "r²SCAN+rVV10 relaxation in VASP, 6 runs (99 to 101 atoms): 421 to 1,488 s each on 16 vCPUs (AMD EPYC, Intel Xeon).", "r²SCAN response to a field in VASP, 4 runs (99 to 101 atoms): 1,454 to 3,040 s each on 16 vCPUs (AMD EPYC, Intel Xeon).", "r²SCAN+rVV10 force constants in VASP, 4 runs (99 to 101 atoms): 567 to 890 s each on 16 vCPUs (AMD EPYC, Intel Xeon).", "r²SCAN+rVV10 elastic constants in VASP, 5 runs (99 to 101 atoms): 1,231 to 2,272 s each on 16 vCPUs (AMD EPYC).", "HSE06 levels in VASP, 4 runs (99 to 101 atoms): 367 to 484 s each on 16 vCPUs (AMD EPYC).", "r²SCAN optical spectrum in VASP, 4 runs (99 to 101 atoms): 1,038 to 1,619 s each on 16 vCPUs (AMD EPYC).", "r²SCAN+rVV10 elastic constants in VASP, with no result: 1,868 s on 16 vCPUs (AMD EPYC)."]}